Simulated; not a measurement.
{"formula": "FeB4", "space_group": "Pnnm", "property": "dilute substitutional solute", "of": {"solute": "Cu"}, "method": {"name": "r²SCAN supercell, relaxed in a fixed cell and corrected for its strain", "program": "dft", "known_error": "In pure non-magnetic metals, plain r²SCAN missed 22 measured heats of solution by 0.13 eV on average and up to 0.5, 32 changes of volume by 0.6 Å³ and up to 3.8, with transition metals' the worst, and 18 bindings with a vacancy by 0.07 eV and up to 0.2, and all three heats at saturation were 0.3 to 0.7 eV too high; no compound was checked; no magnet was checked in this functional."}, "notes": ["One atom of Cu took the place of one of B or Fe in a ferromagnetic supercell of 100 atoms that repeats every 9.2 Å, and the atoms were relaxed in the fixed cell. Each of three unlike sites was calculated.", "An element's sites are numbered in the order in which the structure lists them.", "The remaining notes are on the crystal's structure and ground state.", "The measured crystal that matches it was made under high pressure, and may be only metastable at normal pressure.", "r²SCAN puts the magnetic metals Cr, Fe and Co too low in energy beside many of their compounds, so one that has been made can seem unstable, most of all where that element is among its competing phases."], "caution": "The crystal's structure or ground state is in some doubt; see the notes after the results.", "structure": {"cell": {"a": 4.516, "b": 5.251, "c": 2.997}, "sites": [["Fe", "2a", 0, 0, 0], ["B", "4g", 0.1618, 0.3731, 0], ["B", "4g", 0.2478, 0.6874, 0]], "relaxed_in": "r²SCAN", "starting_structure": "a measured one from the Crystallography Open Database"}, "values": {"replaces": "B", "site": ["B", "4g", 0.1618, 0.3731, 0], "heat_of_solution_from_its_element_eV": 1.65, "chemical_potential_of_the_replaced_atom_for_that_heat_from_its_element_eV": 0.0, "heat_of_solution_at_saturation_eV": 1.65, "change_of_volume_Å3_per_solute_atom": 7.0}, "ground_state": {"method": "r²SCAN", "program": "dft", "energy_above_hull_meV_per_atom": 14, "magnetic_order": "ferromagnetic", "kind_of_order_is_decided_in_this_method": false}, "notes_on_the_results": {"notes": ["Its heat of solution on B1 is 1.65 eV, counted from fcc Cu (space group Fm-3m). That is for the growth of the host that favours the solute most, with a chemical potential, counted from the element at 0 K, of 0.00 eV for B, in equilibrium with elemental B. The heat would be 1.67 eV on B2 and 2.23 eV on Fe, in the growth that favours each. None of the compounds of Cu that were calculated would form first in that growth, so the heat at saturation is the same. The higher the heat at saturation, the less dissolves.", "With the Cu on B1, relaxing moves the nearest atoms: 5 B by 0.03 to 0.15 Å outwards. The Cu ends 0.03 Å off the site, and as nearest neighbours has 5 B at 1.83 to 2.09 Å. By the cell's stress and the host's bulk modulus, each atom of Cu would swell the crystal by 7.0 Å³, or 99% of a mean atom's volume. For the fixed cell's strain, 0.04 eV has been taken off its energy there. For a large misfit, larger cells changed the heats by up to 0.2 eV in our three tests, and may change them by more. The Cu has next to no moment. It changes the crystal's net moment by −3.61 μB. The supercell loses most of its net moment, so a lone defect's effect on the moment may be very different.", "On B2 the Cu would change the volume by +7.1 Å³, and has 4 B at 1.94 to 2.10 Å and 3 Fe at 2.20 to 2.27 Å. On Fe it would change the volume by +2.7 Å³, and has 12 B at 1.98 to 2.31 Å.", "No site between the atoms was calculated. Each cell was relaxed again after the Cu had been pushed 0.3 Å off its place, so that no symmetry could hold it. That gained no more than 0.02 eV. A lower form may still have been missed. Zero-point motion and the entropy of vibrations are left out.", "The remaining notes are on the crystal's structure and ground state.", "The magnetic order is undecided, since the lowest states are too close to rank with confidence. DFT often gives a metal weak moments that the real one lacks, so this one's may not be real."]}, "run_times": {"this_property": ["Choice of a supercell: 2 s on 16 vCPUs (AMD EPYC).", "r²SCAN single point (10 atoms, 1,920 k-points, spin-polarised): 48 s on 16 vCPUs (AMD EPYC).", "r²SCAN single point, 11 runs: from 42 s (10 atoms, 1,920 k-points, spin-polarised) to 7.2 min (100 atoms, 192 k-points, spin-polarised) on 16 vCPUs (AMD EPYC), summing to 25 min.", "r²SCAN relaxation in a fixed cell, 11 runs (100 atoms, 24 k-points): from 47 s (spin-polarised, 5 steps) to 4.6 min (spin-polarised, 8 steps) on 16 vCPUs (AMD EPYC), summing to 26 min.", "Together these used 14 vCPU-hours.", "Its runs, timed or not, include those on the perfect crystal, but not any shared ones behind its elements' energies and its competing phases."]}}